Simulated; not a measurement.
{"step": "As–H → bare As + H in a nearby bond", "site": "a dangling bond on As, backed by one As, one Ga and one In", "place": "1.4 Å into the In₀.₅Ga₀.₅As from interface 2, the lower As-terminated (001) face of In₀.₅Ga₀.₅As under Al₂O₃", "stack": "Al₂O₃ on As-terminated In₀.₅Ga₀.₅As(001)", "series": ["H that leaves one passivated site, to end in a nearby bond (at H108, a dangling bond on As, backed by one As, one Ga and one In) in a stack of Al₂O₃ on As-terminated In₀.₅Ga₀.₅As(001), by the charge", "the step X–H → bare X + H in a nearby bond (X is the site's own atom), at the dangling bonds in a stack of Al₂O₃ on As-terminated In₀.₅Ga₀.₅As(001)"], "model": "The clean cell has 247 atoms and is 11.8 × 11.7 Å in the plane. It repeats 20 Å of In₀.₅Ga₀.₅As and 12 Å of amorphous Al₂O₃, with no vacuum. The cell is a periodic stack of 20 Å of In₀.₅Ga₀.₅As(001), at its own r²SCAN lattice in the plane, and 12 Å of amorphous Al₂O₃, of about 3.2 g/cm³. The alloy is ordered, with In and Ga in alternate planes that are normal to the interface. The channel's two faces have 13 As–Al and 4 As–H bonds, and 4 As–As between their own atoms. The film has just enough oxygen to close every shell. The learned potentials NEP89 and PET-MAD melted the film and cooled it over about 110 ps, with restraints that kept the faces' chosen bonds, the layers and a small dipole, and kept it from crystallising. It was chosen from several such quenches for a clean gap and a weak field in the channel, in r²SCAN. r²SCAN made and undid 12 defects in it, to let it settle, and relaxed its atoms and its period. A real interface has many local structures, and this is only one model. Its faces' As was allowed to bond to the film's metal but not to O, which sets a large dipole. Seven As atoms there are threefold. In HSE06 the film's bands, and probably its defects' levels with them, lie 1.7 eV lower against the channel than on a cation-terminated (001) face, and the barrier for electrons is 1.1 eV in place of 2.8. Measured barriers are nearer the latter.", "method": "Plane-wave PAW DFT in our DFT code, with waves that fade out about a cutoff of 510 eV and end at 561, the one k-point (¼, ¼, ¼) and 0.01 eV of Gaussian smearing. A model of springs sketched routes for this step, with its possible partners and the sides from which they meet. A learned potential followed those, and proposed 3 routes. The meta-GGA r²SCAN took a single point at each one's top, and relaxed the ends of each, with all atoms free in a fixed lattice. It ran a climbing-image nudged elastic band of five inner images on 1 of them. The screened hybrid HSE06 then relaxed that route's ends and band again. The values in the double range-separated hybrid HISS are single points on HSE06's structures. The values in the GGA RPBE are single points on r²SCAN's structures. The periodic images of each stage's fitted dipole are removed by this study's own model of layered dielectrics. Every functional's start, top and end were solved with a search for lower electronic states. This is one step at one site of one model, and another mechanism can be lower. The energies have no vibrations, tunnelling or temperature.", "known_errors": "Against 10 measured activation energies of H₂'s reaction with dangling bonds and of the H's loss, with zero-point terms, HSE06 was 0.35 eV off on average (16% of their size). That missed our marks, but beat predicting no change between like cases. The others' mean misses were: HISS 0.36 eV (17%), r²SCAN 0.39 eV (18%). At the Si and Ge of a channel, its barriers counted from H₂ in the gas were on average 0.33 eV too low (21%), and its energies to free an H atom 0.48 eV too high (18%). Some of the measured barriers count from H₂ dissolved in the oxide, which could move that first error by 0.1 eV (6%) either way. Those are all in Si, SiGe, SiC or SiO₂, and no other material's, passivant's or step's energy was checked. In 162 cases drawn at random, a wider search from another seed found a top over 0.1 eV lower in r²SCAN for 11, by up to 1.05 eV (65% of its barrier). In 124 cases, VASP's r²SCAN barrier on the same structures differed by 0.01 eV on average (0.9%).", "notes": ["In HSE06 and r²SCAN H248 ends on As7 alone, and not midway in a bond.", "In r²SCAN another route's start, with the reactants placed otherwise, lies 0.31 eV under this one's, so the barrier from there is that much higher."], "conventions": "The reaction energy is the end's less the start's. Each is this route's own local minimum, with the reactants or the products side by side, and their lowest form can lie well under it. Atoms keep their numbers in the clean stack, but for added ones and the site's own H, which follow those, and z runs across the layers. Each near atom is given in one periodic image, so a bond may cross the cell's edge. An IAO charge is an atom's charge in our DFT code's intrinsic atomic orbitals.", "bonds_in_HSE06": {"broken": ["As8–H248"], "formed": ["As7–H248"]}, "barrier_eV": {"HSE06": 0.67, "HISS": 0.82, "r²SCAN": 0.55, "RPBE": 0.44}, "reverse_barrier_eV": {"HSE06": 1.5, "HISS": 1.67, "r²SCAN": 1.35, "RPBE": 1.23}, "reaction_energy_eV": {"HSE06": -0.82, "HISS": -0.84, "r²SCAN": -0.8, "RPBE": -0.78}, "eV over the neutral passivated site alone": {"start": {"HSE06": 0.33, "HISS": 0.36, "r²SCAN": 0.31, "RPBE": 0.27}, "top": {"HSE06": 1.0, "HISS": 1.18, "r²SCAN": 0.86, "RPBE": 0.71}, "end": {"HSE06": -0.49, "HISS": -0.48, "r²SCAN": -0.49, "RPBE": -0.51}}, "agreement_of_the_functionals": {"spread_of_the_barrier": "0.38 eV, or 57% of HSE06's barrier", "all_give_the_reaction_energy_one_sign": true}, "paths": {"HSE06": {"distance_along_it_angstrom": [0.0, 0.57, 1.23, 1.85, 2.53, 3.32, 4.0], "uncorrected_energy_eV": [0.0, 0.07, 0.38, 0.67, -0.06, -0.69, -0.82], "lengths_angstrom": {"As7–Ga16": [2.43, 2.43, 2.44, 2.51, 2.59, 2.51, 2.49], "As7–H248": [3.87, 3.46, 2.83, 2.19, 1.59, 1.52, 1.52], "As8–H248": [1.51, 1.51, 1.53, 1.66, 2.22, 2.79, 3.2], "Ga16–H248": [5.53, 5.18, 4.62, 4.08, 3.55, 3.15, 2.96]}}, "r²SCAN": {"distance_along_it_angstrom": [0.0, 0.57, 1.15, 1.83, 2.57, 3.33, 3.98], "uncorrected_energy_eV": [0.0, 0.06, 0.3, 0.55, -0.11, -0.69, -0.8], "lengths_angstrom": {"As7–Ga16": [2.42, 2.43, 2.44, 2.5, 2.57, 2.52, 2.49], "As7–H248": [3.87, 3.48, 2.94, 2.26, 1.6, 1.52, 1.52], "As8–H248": [1.51, 1.51, 1.53, 1.63, 2.2, 2.82, 3.2], "Ga16–H248": [5.49, 5.16, 4.68, 4.1, 3.5, 3.13, 2.95]}}}, "hydrogen's_vibrations_in_r²SCAN": {"moving_atoms_with_all_others_held": ["H248"], "harmonic_modes_per_cm": {"start": [477, 590, 2194], "top": ["510i", 614, 1456], "end": [555, 598, 2139]}, "zero_point_energy_to_add_eV": {"barrier": {"H": -0.074, "D": -0.052}, "reverse_barrier": {"H": -0.076, "D": -0.054}, "reaction_energy": {"H": 0.002, "D": 0.001}}}, "rates": {"about": "Estimates as (kT/h) exp(−barrier/kT), with any zero-point term above, and with no entropy or tunnelling. They are for atoms that already lie as at that end, so the supply of a reactant isn't in them. A barrier under 0.15 eV has none, nor has a path with no top between its ends, or an end that is held or that lies over a dip. The isotope ratio is from the harmonic partition functions of the modes above. An error of 0.1 eV is a factor of 18 at 125 °C, and of 6 at 400 °C.", "forward at 125 °C": {"log10_per_second": {"HSE06": 5.4, "HISS": 3.5, "r²SCAN": 6.9, "RPBE": 8.3}, "spread_in_decades": 4.8, "rate_over_that_with_D_for_every_moving_H": 2.2}, "forward at 400 °C": {"log10_per_second": {"HSE06": 8.7, "HISS": 7.6, "r²SCAN": 9.6, "RPBE": 10.4}, "spread_in_decades": 2.8, "rate_over_that_with_D_for_every_moving_H": 1.7}, "reverse at 125 °C": {"log10_per_second": {"HSE06": -5.1, "HISS": -7.3, "r²SCAN": -3.2, "RPBE": -1.7}, "spread_in_decades": 5.6, "rate_over_that_with_D_for_every_moving_H": 2.2}, "reverse at 400 °C": {"log10_per_second": {"HSE06": 2.5, "HISS": 1.2, "r²SCAN": 3.6, "RPBE": 4.5}, "spread_in_decades": 3.3, "rate_over_that_with_D_for_every_moving_H": 1.7}}, "electrons_in_HSE06": {"gap of In₀.₅Ga₀.₅As, eV": 0.52, "start": {"iao_charges": {"H248": -0.01, "As8": 0.1, "As7": -0.41, "Ga16": 0.07}, "localised orbitals over the valence edge of In₀.₅Ga₀.₅As": [{"eV": -0.3, "spin": "both", "filling": 1.0, "largest_shares": {"As7": 0.22, "As4": 0.1, "As20": 0.07}}]}, "top": {"iao_charges": {"H248": 0.03, "As8": -0.04, "As7": -0.3, "Ga16": 0.08}, "localised orbitals over the valence edge of In₀.₅Ga₀.₅As": [{"eV": 0.86, "spin": "both", "filling": 0.0, "largest_shares": {"As1": 0.17, "As8": 0.14, "As7": 0.09, "H248": 0.06}}]}, "end": {"iao_charges": {"H248": 0.01, "As8": -0.15, "As7": -0.16, "Ga16": 0.07}}}, "ends_in_HSE06": {"start": [{"atom": "H248", "bonds_angstrom": {"As8": 1.506}}, {"atom": "As8", "bonds_angstrom": {"H248": 1.506, "As1": 2.494, "Ga14": 2.638, "In11": 2.695}, "bond_angles_degrees": [102.2, 103.1, 110.8, 111.2, 113.8, 114.8]}, {"atom": "As7", "bonds_angstrom": {"Ga16": 2.428, "Al111": 2.49, "In15": 2.661}, "bond_angles_degrees": [103.6, 110.9, 131.8]}, {"atom": "Ga16", "bonds_angstrom": {"As7": 2.428, "As24": 2.455, "As6": 2.484, "As21": 2.557}, "bond_angles_degrees": [98.6, 100.9, 103.8, 105.5, 116.7, 127.8]}], "end": [{"atom": "H248", "bonds_angstrom": {"As7": 1.517}}, {"atom": "As8", "bonds_angstrom": {"As1": 2.5, "Ga14": 2.585, "In11": 2.69}, "bond_angles_degrees": [98.5, 102.4, 105.1]}, {"atom": "As7", "bonds_angstrom": {"H248": 1.517, "Ga16": 2.493, "Al111": 2.575, "In15": 2.77}, "bond_angles_degrees": [88.6, 91.9, 95.0, 107.4, 114.1, 138.1]}, {"atom": "Ga16", "bonds_angstrom": {"As24": 2.442, "As6": 2.466, "As7": 2.493, "As21": 2.512}, "bond_angles_degrees": [98.9, 101.3, 104.4, 112.7, 116.4, 120.5]}]}, "near_atoms_in_HSE06_angstrom": {"start": {"H248": [1.07, 0.98, -0.58], "As8": [1.27, 1.42, 0.84], "As7": [-1.42, -1.77, 0.51], "O167": [-0.76, -0.69, -2.66], "O241": [-0.21, 1.97, -2.35], "Al111": [-0.78, -2.28, -1.84], "In11": [2.05, -0.85, 2.07], "Ga14": [-0.9, 2.42, 1.96], "Al233": [-1.54, 0.84, -2.75], "O156": [1.13, -2.42, -2.16], "Al182": [1.36, 1.65, -3.06], "Al147": [-1.24, 3.4, -1.85], "As23": [-2.24, 0.68, 3.23], "Ga16": [-0.73, -3.56, 2.0], "In15": [-3.7, -0.9, 1.58], "As3": [2.93, -2.96, 0.75], "As1": [3.17, 3.02, 0.64], "O136": [1.91, 0.09, -3.77], "As24": [0.49, -2.21, 3.65], "O159": [3.02, 1.96, -2.58], "O176": [-2.64, -2.55, -2.62], "As6": [1.07, -4.62, 0.66], "O227": [-0.75, -4.25, -2.26], "As22": [0.49, 3.71, 3.53], "H107": [-4.35, -3.8, 0.56], "As21": [-2.22, -5.12, 3.36]}, "top, those over 0.1 Å from the start": {"H248": [0.0, 0.0, 0.0], "As8": [0.96, 1.13, 0.75], "As7": [-1.37, -1.65, 0.45], "In15": [-3.7, -0.8, 1.64], "As1": [3.0, 2.9, 0.56]}, "end, those over 0.1 Å from the start": {"H248": [-0.83, -0.98, 0.9], "As8": [1.25, 1.38, 0.35], "As7": [-1.75, -2.12, 0.48], "O167": [-0.86, -0.65, -2.49], "In11": [2.01, -0.67, 1.91], "Ga14": [-0.65, 2.31, 1.83], "Al182": [1.38, 1.64, -2.93], "Ga16": [-0.71, -3.68, 2.11], "In15": [-3.83, -0.83, 1.77], "As24": [0.51, -2.13, 3.56]}}, "run_times": ["r²SCAN relaxation in our DFT code (247 atoms): 162 s on 16 vCPUs (AMD EPYC).", "r²SCAN single point with a search for lower states in our DFT code, 4 runs (247 atoms): 108 to 400 s each on 32 vCPUs (AMD EPYC, Intel Xeon).", "sketches of the reaction's routes from a model of springs: 4 s on 2 vCPUs (Intel Xeon).", "searches for saddles and their ends with a learned potential, and not DFT (247 atoms): 35 s on one shared H100.", "r²SCAN single point in our DFT code, 3 runs (247 atoms): 113 to 177 s each on 16 vCPUs (AMD EPYC 9755).", "r²SCAN relaxation of a reaction's end in our DFT code, 6 runs (247 atoms): 185 to 465 s each on 16 vCPUs (Intel Xeon).", "r²SCAN elastic band in our DFT code (247 atoms): 543 s on 32 vCPUs (AMD EPYC).", "HSE06 relaxation in our DFT code (247 atoms): 280 s on 32 vCPUs (AMD EPYC).", "HSE06 single point with a search for lower states in our DFT code (247 atoms): 54 s on one H200.", "HSE06 relaxation of a reaction's end in our DFT code, 2 runs (247 atoms): 22 to 35 s each on one H100.", "HSE06 elastic band in our DFT code (247 atoms): 122 s on one H100.", "HSE06 single point with a search for lower states in our DFT code, 3 runs (247 atoms): 55 to 59 s each on one H100.", "HISS single point with a search for lower states in our DFT code, 3 runs (247 atoms): 78 to 89 s each on one H100.", "HISS single point with a search for lower states in our DFT code (247 atoms): 81 s on one H200.", "RPBE single point with a search for lower states in our DFT code, 4 runs (247 atoms): 78 to 180 s each on 32 vCPUs (AMD EPYC, Intel Xeon).", "r²SCAN displacements of hydrogen in our DFT code, 3 runs (247 atoms): 373 to 1,036 s each on 16 vCPUs (AMD EPYC, Intel Xeon)."]}